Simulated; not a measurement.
{"formula": "Rb3MnSc2Se6", "space_group": "C2/m", "property": "Bader charges", "method": {"name": "r²SCAN+rVV10, with Bader's analysis of the density", "program": "our DFT code", "known_error": "In our tests on over 100 crystals, our DFT code's and VASP's mean charges of an element differed by 0.01 e in the median, and by about 0.3 e at most, in perchlorates, where our DFT code's match a calculation with all the electrons."}, "notes": ["Sites are numbered by element in the order of the structure's list, and are given only where an element's atoms differ by 0.05 e or more.", "A Bader charge is not an oxidation state: in a salt it's usually smaller, and in an alloy it also counts how the atoms share the space.", "Our own script averages the atoms' charges, and gives any maximum of the density on a bond between two like atoms of a non-metal or metalloid to those atoms.", "The remaining notes are on the crystal's structure and ground state.", "Without a U, the gap in r²SCAN+rVV10 of a compound with moments on an open d shell can be several times too narrow.", "r²SCAN+rVV10 can choose the wrong magnetic order, or give one to a crystal that really has none."], "caution": "The crystal's structure or ground state is in some doubt; see the notes after the results.", "structure": {"cell": {"a": 6.993, "b": 11.689, "c": 8.184, "beta": 107.3}, "sites": [["Rb", "2a", 0, 0, 0], ["Rb", "4g", 0, 0.3277, 0], ["Mn", "2d", 0, 0.5, 0.5], ["Sc", "4h", 0, 0.1626, 0.5], ["Se", "4i", 0.2264, 0, 0.6965], ["Se", "8j", 0.2168, 0.3403, 0.6793]], "relaxed_in": "r²SCAN+rVV10", "starting_structure": "a calculated one from the Alexandria database"}, "values": {"mean_charges_e": {"Rb": 0.77, "Mn": 1.24, "Sc": 1.82, "Se": -1.2}, "charges_of_unlike_sites_e": {"Se1": -1.27, "Se2": -1.17}, "mean_basin_volumes_Å3": {"Rb": 26.9, "Mn": 11.9, "Sc": 11.0, "Se": 34.2}}, "ground_state": {"method": "r²SCAN+rVV10", "program": "our DFT code", "energy_above_hull_meV_per_atom": 53, "magnetic_order": "antiferromagnetic", "kind_of_order_is_decided_in_this_method": false}, "notes_on_the_results": {"notes": ["The remaining notes are on the crystal's structure and ground state.", "The magnetic order is undecided, since the lowest states are too close to rank with confidence.", "The gap depends on the order: in r²SCAN+rVV10 and on the same k-points, another state, with a net moment of 4.0 μB per formula unit, has a gap that is 0.08 eV narrower."]}, "run_times": {"this_property": ["Our DFT code, r²SCAN+rVV10 single point with Bader charges (24 atoms, 64 k-points, spin-polarised): 2.4 min on 16 vCPUs (Intel Xeon)."]}}